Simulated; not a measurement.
{"material": "amorphous SiO₂/largely crystalline HfO₂ with an oxide layer of 75% Yb and 25% Ta", "family": "dipole layers between amorphous silica and largely crystalline hafnia", "design": {"dopant": "Yb", "codopant": "Ta", "share": 25}, "added_cations_1e14_per_cm2": {"Ta": 1.81, "Yb": 5.44}, "method": "Learned potentials made this structure. NEP89 quenched the two films, and PET-MAD relaxed them, and then, with every mass set to 25 u, melted the middle of the stack at 5000 K, held it at 3200 K for 4.5 ps, cooled it to 1400 K in 9 ps and then to 100 K, and relaxed it. r²SCAN in VASP at 420 eV (PAW, Γ point, dipole correction) then relaxed it for up to 12 steps, towards 0.12 eV/Å. Atoms tagged 0 stayed where the potentials put them, and those tagged 2 moved as one body. A threshold shift is the vacuum step of a blank, which is the same stack with a layer of HfO₂, less this stack's. The learned potential is poor for open 4f shells, so it melted Lu in place of Yb, and only the DFT relaxation tells the two apart. There Yb is trivalent, with its 4f electrons held in the core, so their levels are left out of the gap. Our DFT code has no PAW file of Eu, Gd or Yb with 4f in the core, so VASP calculated these cells. The undoped ones are our DFT code's.", "check_against_measurements": "This method missed its check: for six elements, differences between mean shifts were 0.32 V off, where 0.25 was allowed and predicting no change gives 0.44. That supports a large change's direction, and not its size. The other quantities are unchecked. No measured shift was compared for Yb.", "limits": "There is no silicon channel, gate metal or fixed charge, and the layer was put at the interface by hand. The potentials have no explicit long-range electrostatics. PET-MAD's energies favour large dipoles more than r²SCAN's do, so it probably exaggerates differences between layers. The slab's free faces can set its gap. The melt's height is fixed by an assumed volume for each oxide, which the added thickness mostly repeats.", "note": "This is one small glass. Its step scatters from glass to glass by 0.6 to 1.2 V, depending on the layer, so only the mean of many is a prediction. A state's shares are of its weight inside VASP's PAW spheres, and another division would give other shares.", "zero_of_the_shifts": "The blank only adds HfO₂ to HfO₂, which should shift nothing, yet its vacuum step lies 0.26 ± 0.05 V from that of the stack with no layer, for an unknown cause. So the zero of these shifts is unsure by about that much, and those from the blank were mostly more negative than the measured ones.", "threshold_shift_of_all_cells_V": {"mean": 0.003, "standard_error": 0.075, "cells": 128, "mean_from_the_stack_with_no_layer": 0.268}, "r2SCAN": {"vacuum_step_hafnia_less_silica_eV": -0.844, "slab_gap_eV": 3.621, "highest_filled_state_shares": {"Si": 0.0, "O": 0.92, "Hf": 0.04, "Ta": 0.0, "Yb": 0.03}, "lowest_empty_state_shares": {"Si": 0.41, "O": 0.57, "Hf": 0.0, "Ta": 0.0, "Yb": 0.01}, "threshold_shift_V": -0.939, "largest_force_left_eV_per_angstrom": 0.424, "dopants": {"Ta": {"effective_coordination_number": 5.28, "oxygen_bond_angstrom": 1.971, "share_of_its_oxygens_on_Si": 0.42, "share_of_its_oxygens_on_Hf": 0.58}, "Yb": {"effective_coordination_number": 5.04, "oxygen_bond_angstrom": 2.196, "share_of_its_oxygens_on_Si": 0.5, "share_of_its_oxygens_on_Hf": 0.5}}, "Si_O_Si_bridges": 38, "oxygens_on_one_Si": 19, "O_O_bonds": 0}, "structure_from_the_learned_potentials": {"cell_angstrom": [10.5, 10.5, 29.0], "elements": "Si Si Si O O Si O Si O O O O O Si O Si O Si O O O Si O O Si O O O O O Si Si Si O Si Si O Si O O O O Si O Si O O O O O Si Si O O O Si Si O O O Si O O Si O O O O O O O O O O Hf O Hf Hf Hf O O Hf O O O O O O Hf Hf O Hf Hf O O Hf Hf O O Hf Hf Hf O O O Hf O Hf O Hf Hf O O O O O Hf O O Hf O O O O O O O O O O Hf O O O O O Hf O O Hf O O O Hf O O Ta O O Ta Yb O Yb O O Yb O O O O O O O Yb Yb Yb", "tags": "0111111110000101010111011111001000110011111001111100000000010000100101112111222211211221122121221212212121112212111211221111212112112221212222211111111111111111111111", "positions_angstrom": [[6.223, 4.49, 6.393], [6.39, 4.483, 9.407], [8.441, 2.58, 10.542], [6.31, 1.904, 14.241], [7.087, 7.061, 15.57], [1.201, 5.597, 10.626], [1.059, 4.9, 9.15], [9.104, 6.942, 11.338], [9.966, 8.27, 10.882], [4.187, 0.811, 5.742], [7.568, 8.087, 5.844], [6.368, 3.982, 7.92], [7.666, 4.291, 5.645], [5.691, 7.247, 16.418], [9.73, 7.758, 7.325], [4.141, 1.206, 11.822], [4.166, 2.169, 7.936], [6.152, 9.423, 11.846], [9.373, 4.705, 7.579], [8.669, 2.102, 11.99], [2.616, 1.137, 12.411], [1.532, 10.38, 12.655], [4.89, 8.663, 6.197], [0.128, 0.493, 13.01], [10.196, 6.224, 16.406], [5.595, 5.808, 9.692], [7.898, 6.806, 10.207], [6.969, 10.22, 10.691], [3.679, 10.112, 8.036], [10.27, 10.38, 7.052], [7.452, 0.107, 9.202], [9.988, 9.17, 8.066], [6.169, 7.696, 6.653], [6.127, 0.39, 8.217], [6.402, 7.27, 9.791], [5.808, 3.397, 14.408], [9.416, 6.224, 5.295], [9.2, 7.764, 5.79], [9.655, 3.42, 9.901], [2.101, 4.805, 11.66], [6.288, 7.207, 18.022], [8.95, 4.343, 13.548], [1.004, 8.515, 10.281], [8.571, 9.499, 8.743], [10.389, 3.931, 8.592], [5.653, 8.123, 10.93], [8.147, 1.542, 9.331], [7.114, 3.655, 10.488], [1.777, 7.103, 10.343], [6.826, 9.127, 13.234], [9.216, 4.729, 5.949], [3.746, 9.859, 6.416], [6.428, 7.874, 8.276], [5.076, 3.48, 5.787], [2.205, 9.547, 5.875], [0.645, 10.102, 5.719], [0.906, 2.618, 6.05], [0.977, 9.071, 8.686], [0.717, 1.18, 5.247], [4.576, 2.674, 12.24], [3.995, 2.358, 6.316], [5.842, 6.102, 6.354], [2.51, 2.918, 5.924], [4.596, 0.791, 8.698], [4.292, 0.993, 10.228], [0.59, 2.769, 7.67], [10.373, 3.712, 5.373], [1.692, 9.609, 11.219], [10.183, 8.895, 5.024], [4.536, 6.221, 16.158], [4.918, 10.394, 12.415], [1.478, 2.891, 14.332], [9.807, 4.679, 22.154], [8.945, 5.314, 15.89], [1.217, 4.524, 18.554], [2.599, 3.212, 17.73], [1.058, 0.544, 22.447], [6.306, 8.452, 23.544], [2.802, 3.206, 23.546], [6.306, 9.926, 22.154], [2.953, 5.684, 18.511], [9.482, 2.334, 19.874], [6.306, 1.954, 21.961], [0.933, 5.844, 20.218], [4.082, 8.561, 19.253], [4.554, 1.909, 23.919], [1.056, 1.914, 23.919], [2.213, 9.016, 17.134], [4.382, 10.189, 17.629], [9.806, 3.208, 23.546], [2.808, 9.929, 22.16], [9.64, 7.11, 19.851], [6.303, 3.205, 23.546], [1.338, 0.535, 20.38], [1.056, 7.162, 23.92], [9.809, 8.457, 23.548], [1.037, 9.153, 15.597], [2.807, 1.956, 21.961], [5.386, 8.852, 16.305], [4.556, 0.542, 22.446], [4.554, 5.791, 22.439], [6.294, 1.42, 19.581], [6.309, 7.203, 21.957], [4.809, 6.21, 20.331], [8.052, 1.91, 23.917], [1.053, 10.024, 18.659], [9.978, 9.462, 17.293], [2.925, 2.028, 19.784], [8.057, 7.159, 23.913], [1.056, 5.796, 22.443], [6.099, 8.097, 19.807], [1.052, 4.356, 23.972], [7.975, 5.902, 20.338], [1.112, 3.055, 19.955], [0.943, 5.297, 16.697], [4.555, 4.35, 23.967], [8.11, 3.76, 17.078], [6.421, 4.514, 17.959], [9.812, 1.958, 21.962], [2.807, 8.455, 23.546], [9.569, 6.823, 17.832], [7.948, 1.864, 17.887], [9.665, 3.968, 18.44], [4.71, 3.327, 19.812], [8.055, 4.352, 23.968], [8.152, 0.771, 20.362], [9.809, 9.929, 22.159], [7.584, 3.186, 20.043], [2.656, 0.715, 18.214], [6.305, 4.676, 22.154], [2.8, 7.137, 19.804], [7.851, 10.272, 16.038], [4.558, 7.157, 23.913], [2.805, 7.206, 21.959], [9.817, 7.208, 21.96], [0.974, 8.266, 19.641], [8.055, 5.791, 22.441], [8.185, 8.418, 19.532], [2.803, 4.678, 22.157], [8.056, 0.541, 22.446], [4.558, 9.599, 23.971], [8.055, 9.601, 23.972], [1.058, 9.604, 23.976], [6.247, 4.63, 19.916], [1.996, 9.407, 13.885], [10.434, 7.479, 15.428], [9.232, 0.854, 16.759], [3.992, 0.449, 15.741], [6.799, 4.1, 15.539], [7.756, 5.524, 14.127], [4.363, 4.434, 17.189], [8.344, 6.816, 12.774], [2.456, 1.89, 15.968], [4.243, 3.506, 15.034], [6.157, 4.689, 13.371], [8.048, 8.448, 17.272], [5.197, 1.516, 17.874], [10.266, 1.146, 18.426], [0.595, 0.658, 15.871], [4.497, 0.737, 20.373], [9.129, 2.435, 15.707], [10.171, 5.748, 11.212], [6.216, 9.879, 18.812], [9.949, 2.383, 13.669], [2.948, 3.669, 13.13], [5.949, 10.42, 14.707]]}, "structure_after_r2SCAN": {"cell_angstrom": [10.5, 10.5, 29.0], "elements": "Si Si Si O O Si O Si O O O O O Si O Si O Si O O O Si O O Si O O O O O Si Si Si O Si Si O Si O O O O Si O Si O O O O O Si Si O O O Si Si O O O Si O O Si O O O O O O O O O O Hf O Hf Hf Hf O O Hf O O O O O O Hf Hf O Hf Hf O O Hf Hf O O Hf Hf Hf O O O Hf O Hf O Hf Hf O O O O O Hf O O Hf O O O O O O O O O O Hf O O O O O Hf O O Hf O O O Hf O O Ta O O Ta Yb O Yb O O Yb O O O O O O O Yb Yb Yb", "tags": "0111111110000101010111011111001000110011111001111100000000010000100101112111222211211221122121221212212121112212111211221111212112112221212222211111111111111111111111", "positions_angstrom": [[6.223, 4.49, 6.393], [6.404, 4.4, 9.436], [8.509, 2.527, 10.523], [6.673, 1.867, 14.007], [7.569, 7.018, 15.43], [1.32, 5.595, 10.552], [1.118, 4.85, 9.114], [9.228, 6.956, 11.254], [10.067, 8.284, 10.83], [4.187, 0.811, 5.742], [7.568, 8.087, 5.844], [6.368, 3.982, 7.92], [7.666, 4.291, 5.645], [6.182, 7.239, 16.288], [9.73, 7.758, 7.325], [4.254, 1.227, 11.841], [4.166, 2.169, 7.936], [6.27, 9.438, 11.791], [9.373, 4.705, 7.579], [8.933, 1.976, 11.913], [2.76, 1.025, 12.381], [1.757, 10.256, 12.623], [4.89, 8.663, 6.197], [0.368, 0.323, 13.155], [10.709, 6.16, 16.187], [5.703, 5.772, 9.755], [7.997, 6.826, 10.16], [7.024, 10.29, 10.651], [3.679, 10.112, 8.036], [10.27, 10.38, 7.052], [7.478, 0.134, 9.156], [9.988, 9.17, 8.066], [6.169, 7.696, 6.653], [6.127, 0.39, 8.217], [6.482, 7.254, 9.782], [6.195, 3.339, 14.314], [9.416, 6.224, 5.295], [9.2, 7.764, 5.79], [9.646, 3.482, 9.905], [2.242, 4.828, 11.593], [6.834, 7.255, 17.854], [9.294, 4.316, 13.304], [1.092, 8.496, 10.229], [8.571, 9.499, 8.743], [10.389, 3.931, 8.592], [5.732, 8.145, 10.896], [8.228, 1.549, 9.257], [7.122, 3.531, 10.498], [1.89, 7.094, 10.236], [7.046, 9.079, 13.109], [9.216, 4.729, 5.949], [3.746, 9.859, 6.416], [6.428, 7.874, 8.276], [5.076, 3.48, 5.787], [2.205, 9.547, 5.875], [0.645, 10.102, 5.719], [0.906, 2.618, 6.05], [0.977, 9.071, 8.686], [0.717, 1.18, 5.247], [4.643, 2.718, 12.248], [3.995, 2.358, 6.316], [5.842, 6.102, 6.354], [2.51, 2.918, 5.924], [4.596, 0.791, 8.698], [4.375, 1.016, 10.238], [0.59, 2.769, 7.67], [10.373, 3.712, 5.373], [1.814, 9.566, 11.15], [10.183, 8.895, 5.024], [5.06, 6.168, 16.051], [5.114, 10.45, 12.419], [1.971, 2.994, 14.161], [10.385, 4.758, 21.905], [9.44, 5.262, 15.679], [1.753, 4.565, 18.345], [3.12, 3.214, 17.585], [1.636, 0.623, 22.198], [6.885, 8.532, 23.295], [3.381, 3.285, 23.298], [6.885, 10.005, 21.906], [3.48, 5.709, 18.31], [10.059, 2.37, 19.654], [6.884, 2.033, 21.713], [1.49, 5.903, 19.987], [4.646, 8.613, 19.065], [5.133, 1.988, 23.67], [1.635, 1.993, 23.67], [2.739, 8.972, 17.0], [4.909, 10.212, 17.472], [10.384, 3.287, 23.298], [3.386, 10.008, 21.912], [10.23, 7.181, 19.632], [6.882, 3.284, 23.297], [1.887, 0.611, 20.154], [1.635, 7.241, 23.671], [10.388, 8.536, 23.299], [1.535, 9.117, 15.492], [3.385, 2.036, 21.712], [5.86, 8.835, 16.156], [5.134, 0.622, 22.197], [5.132, 5.87, 22.191], [6.87, 1.464, 19.322], [6.888, 7.282, 21.708], [5.372, 6.264, 20.102], [8.63, 1.989, 23.669], [1.605, 10.078, 18.458], [10.526, 9.441, 17.102], [3.479, 2.095, 19.547], [8.636, 7.239, 23.664], [1.634, 5.875, 22.195], [6.677, 8.166, 19.6], [1.631, 4.436, 23.724], [8.56, 5.956, 20.119], [1.665, 3.122, 19.756], [1.49, 5.259, 16.436], [5.133, 4.43, 23.719], [8.659, 3.728, 16.883], [7.05, 4.603, 17.753], [10.391, 2.038, 21.714], [3.385, 8.534, 23.297], [10.152, 6.756, 17.641], [8.472, 1.845, 17.646], [10.237, 3.935, 18.195], [5.28, 3.442, 19.49], [8.633, 4.431, 23.72], [8.725, 0.829, 20.135], [10.387, 10.008, 21.911], [8.161, 3.227, 19.77], [3.212, 0.733, 18.032], [6.884, 4.755, 21.905], [3.365, 7.19, 19.565], [8.391, 10.222, 15.836], [5.136, 7.237, 23.664], [3.383, 7.285, 21.711], [10.395, 7.287, 21.712], [1.534, 8.329, 19.443], [8.633, 5.87, 22.193], [8.757, 8.435, 19.25], [3.381, 4.758, 21.909], [8.634, 0.62, 22.198], [5.137, 9.678, 23.722], [8.633, 9.68, 23.723], [1.637, 9.684, 23.728], [6.86, 4.699, 19.695], [2.385, 9.232, 13.735], [10.87, 7.467, 15.259], [9.778, 0.828, 16.542], [4.468, 0.418, 15.593], [7.296, 3.967, 15.38], [8.106, 5.465, 14.005], [4.925, 4.38, 17.142], [8.529, 6.835, 12.71], [3.007, 1.912, 15.763], [4.683, 3.463, 15.034], [6.426, 4.671, 13.303], [8.645, 8.362, 16.995], [5.752, 1.564, 17.634], [10.782, 1.142, 18.229], [1.216, 0.636, 15.801], [5.059, 0.848, 20.135], [9.699, 2.403, 15.476], [10.298, 5.769, 11.127], [6.75, 9.944, 18.635], [10.452, 2.437, 13.419], [3.364, 4.083, 13.166], [6.39, 10.415, 14.6]]}, "run_times": ["melt and quench of 2 cells with the learned potential PET-MAD, 64 runs (166 atoms): 2,061 to 5,567 s each on 4 vCPUs (AMD EPYC, Intel Xeon).", "r²SCAN relaxation in VASP, 128 runs (166 atoms): 935 to 7,889 s each on 16 vCPUs (AMD EPYC, Intel Xeon).", "HSE06 single point in VASP, 4 runs (166 atoms): 1,552 to 1,945 s each on 16 vCPUs (AMD EPYC)."]}